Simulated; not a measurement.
{"material": "amorphous Hf₀.₉Zr₀.₁O₂ on Si", "family": "amorphous insulators on silicon, germanium and other cubic channels", "design": {"channel": "Si", "host": "Hf", "guest": "Zr", "share": 0.1, "nitrogen": 0}, "what": "one periodic stack of amorphous Hf₀.₉Zr₀.₁O₂ and Si(001), with two interfaces", "formula": "Hf33Zr4O90Si88", "method": "A stack is periodic, with two abrupt interfaces on Si(001), and has no native oxide, interlayer, hydrogen or fixed charge. The insulator has just enough extra anions to take the electrons of the faces' cut bonds. The insulator was melted and quenched between the faces by the learned potential PET-MAD, with every mass set to 25 u, under restraints that keep the channel whole, its back bonds free of anions, the anions apart and the film unpolarised. Then r²SCAN relaxed it for up to about eight steps at one k-point, with the channel's inner planes held, and lined up the two sides by the potentials at their atoms. The insulator's edges are medians over 6 cells of the glass alone, which PET-MAD quenched and r²SCAN relaxed. They are from PBE0 with 1/ε∞ of exact exchange, in one snapshot of PET-MAD's zero-point and 300 K vibrations. The channel's edges are HSE06's at r²SCAN's lattice, with the valence edge raised as spin–orbit coupling raises r²SCAN's. The code is our DFT code, but for the channel's lattice and spin–orbit shift and the glass's ε∞, which are VASP's.", "check_against_measurements": {"summary": "This method failed its check, against internal photoemission from one group on 12 channels and photoemission from seven groups on silicon. Between channels, a change in the insulator's conduction edge over the channel's valence edge was 0.68 eV off (root mean square), where 0.5 was allowed and predicting no change gives 0.70. A change of insulator was 0.69 eV off for electrons, against 0.64, and 0.87 for holes, against 0.92. Without silica, both were about twice as far off as predicting no change. Against internal photoemission, the conduction edges of insulators other than silica lay 0.5 eV too low on silicon, on average, and 0.5 eV too high on germanium. Barriers for holes were 0.7 eV too high on average, and Al₂O₃'s and HfO₂'s on silicon 0.9 to 2.3 eV too high. Nine of the alloy channels weren't compared, SiGe among them. The channel's gap, which the barrier for electrons subtracts, is unchecked, as are the density, the permittivity and the bonds.", "properties": {}}, "caveats": ["The potential feels no long-range field, and it sets where the ions near the interface end up, and so the interface's dipole. Melting eight pairs again in r²SCAN moved their mean barriers by up to 0.7 eV, and the standard errors leave that out.", "A stack has a gap if r²SCAN gives it over 0.3 eV at its one k-point. The others are averaged in, and the mean is unsound if they are the majority.", "By our own rule, a cell is partly crystallised if its cations' strongest Bragg peak is over half a perfect crystal's. Glassy ones have 0.15 to 0.4 of it, and some lie between.", "The hybrid's gaps of these glasses can miss those of real films by about 2 eV either way. Silica's is 9.9 eV against a measured 8.9 (Afanas'ev and Stesmans, 2000)."], "against_photoemission": "This very pair wasn't compared. In the check's HfO₂ on Si, the insulator's conduction edge over the channel's valence edge is 0.65 eV below the median of 3 series of measurements (whose values span 0.1 eV), and the barrier for holes is 1.12 eV above the median of 6 series of measurements (whose values span 0.6 eV). In the check's Hf₀.₉Si₀.₁O₂ on Si, the insulator's conduction edge over the channel's valence edge is 0.25 eV below one group's measured value, and the barrier for holes is 0.63 eV above one group's measured value. This design may miss by another amount.", "this_stack": {"electron_barrier_ev": 1.508, "hole_barrier_ev": 3.5, "r2scan_gap_at_one_k_point_ev": 0.786}, "mean_of_all_stacks": {"electron_barrier_ev": 1.395, "hole_barrier_ev": 3.613, "percent_with_a_gap": 100.0}, "partly_crystallised": false, "strongest_bragg_peak_of_the_cations": 0.316, "mean_atom_of_the_channel_faces": {"bonds_to_insulator_anions": 2.0, "bonds_to_insulator_cations": 0.0, "bonds_along_the_face": 0.0, "share_with_under_four_bonds": 0.062}, "largest_force_left_ev_angstrom": 0.102, "quench_ps": 13.8, "structure_from_learned_potential": {"lattice_angstrom": [[10.88, 0.0, 0.0], [0.0, 10.88, 0.0], [0.0, 0.0, 30.768]], "sites_fractional": [["Si", 0.9838, 0.98, 0.4425], ["Si", 0.2808, 0.2688, 0.4421], ["Si", 0.0148, 0.5102, 0.4388], ["Si", 0.1668, 0.7293, 0.4696], ["Si", 0.5221, 0.026, 0.4441], ["Si", 0.7282, 0.2378, 0.4456], ["Si", 0.4934, 0.4648, 0.4384], ["Si", 0.7854, 0.7622, 0.4414], ["Si", 0.1276, 0.3668, 0.3987], ["Si", 0.3799, 0.1234, 0.3973], ["Si", 0.1307, 0.861, 0.4036], ["Si", 0.3905, 0.611, 0.3958], ["Si", 0.6279, 0.362, 0.3918], ["Si", 0.8738, 0.1276, 0.4009], ["Si", 0.6288, 0.8726, 0.4024], ["Si", 0.8846, 0.6266, 0.3939], ["Si", 0.9991, 0.2472, 0.3547], ["Si", 0.2492, 0.9941, 0.3568], ["Si", 0.0068, 0.7547, 0.3526], ["Si", 0.2493, 0.4989, 0.3545], ["Si", 0.4966, 0.2448, 0.3505], ["Si", 0.7503, 0.9997, 0.3556], ["Si", 0.5032, 0.7524, 0.3554], ["Si", 0.7512, 0.5008, 0.3531], ["Si", 0.125, 0.125, 0.3094], ["Si", 0.375, 0.375, 0.3094], ["Si", 0.125, 0.625, 0.3094], ["Si", 0.375, 0.875, 0.3094], ["Si", 0.625, 0.125, 0.3094], ["Si", 0.875, 0.375, 0.3094], ["Si", 0.625, 0.625, 0.3094], ["Si", 0.875, 0.875, 0.3094], ["Si", 0.0, 0.0, 0.2652], ["Si", 0.25, 0.25, 0.2652], ["Si", 0.0, 0.5, 0.2652], ["Si", 0.25, 0.75, 0.2652], ["Si", 0.5, 0.0, 0.2652], ["Si", 0.75, 0.25, 0.2652], ["Si", 0.5, 0.5, 0.2652], ["Si", 0.75, 0.75, 0.2652], ["Si", 0.125, 0.375, 0.221], ["Si", 0.375, 0.125, 0.221], ["Si", 0.125, 0.875, 0.221], ["Si", 0.375, 0.625, 0.221], ["Si", 0.625, 0.375, 0.221], ["Si", 0.875, 0.125, 0.221], ["Si", 0.625, 0.875, 0.221], ["Si", 0.875, 0.625, 0.221], ["Si", 0.0, 0.25, 0.1768], ["Si", 0.25, 0.0, 0.1768], ["Si", 0.0, 0.75, 0.1768], ["Si", 0.25, 0.5, 0.1768], ["Si", 0.5, 0.25, 0.1768], ["Si", 0.75, 0.0, 0.1768], ["Si", 0.5, 0.75, 0.1768], ["Si", 0.75, 0.5, 0.1768], ["Si", 0.125, 0.125, 0.1326], ["Si", 0.375, 0.375, 0.1326], ["Si", 0.125, 0.625, 0.1326], ["Si", 0.375, 0.875, 0.1326], ["Si", 0.625, 0.125, 0.1326], ["Si", 0.875, 0.375, 0.1326], ["Si", 0.625, 0.625, 0.1326], ["Si", 0.875, 0.875, 0.1326], ["Si", 0.0005, 0.0045, 0.0875], ["Si", 0.2484, 0.2489, 0.0866], ["Si", 0.9964, 0.5016, 0.0852], ["Si", 0.2459, 0.7479, 0.0892], ["Si", 0.5022, 0.0037, 0.0902], ["Si", 0.7443, 0.257, 0.0852], ["Si", 0.4995, 0.4949, 0.0867], ["Si", 0.7523, 0.7496, 0.0897], ["Si", 0.12, 0.3714, 0.0411], ["Si", 0.3806, 0.1209, 0.0438], ["Si", 0.1278, 0.875, 0.0443], ["Si", 0.3625, 0.6157, 0.0458], ["Si", 0.6191, 0.3787, 0.0347], ["Si", 0.8727, 0.1307, 0.0437], ["Si", 0.6299, 0.8803, 0.0486], ["Si", 0.8662, 0.6307, 0.0403], ["Si", 0.9842, 0.258, 0.9953], ["Si", 0.2945, 0.9565, 0.0041], ["Si", 0.977, 0.7825, 0.0005], ["Si", 0.2615, 0.4761, 0.9957], ["Si", 0.4676, 0.2612, 0.9918], ["Si", 0.7656, 0.9869, 0.0011], ["Si", 0.4939, 0.7523, 0.013], ["Si", 0.6992, 0.5565, 0.9947], ["Hf", 0.7342, 0.4738, 0.6084], ["O", 0.3019, 0.741, 0.4913], ["O", 0.4577, 0.6054, 0.6506], ["Hf", 0.562, 0.2822, 0.8807], ["O", 0.1323, 0.9165, 0.686], ["O", 0.6829, 0.57, 0.6807], ["O", 0.1181, 0.4428, 0.6744], ["O", 0.4513, 0.9798, 0.4874], ["O", 0.6913, 0.674, 0.8275], ["Zr", 0.7178, 0.9644, 0.7139], ["O", 0.2221, 0.4737, 0.8299], ["O", 0.549, 0.7902, 0.5443], ["Zr", 0.0141, 0.7349, 0.8908], ["Hf", 0.2773, 0.8803, 0.7297], ["Hf", 0.4573, 0.7937, 0.6538], ["Hf", 0.5449, 0.699, 0.7712], ["O", 0.5677, 0.3203, 0.8153], ["O", 0.4934, 0.8333, 0.8113], ["O", 0.4782, 0.6582, 0.886], ["Hf", 0.689, 0.2593, 0.7699], ["Hf", 0.2207, 0.0415, 0.8123], ["O", 0.7094, 0.0402, 0.9568], ["Zr", 0.929, 0.2284, 0.5941], ["O", 0.2552, 0.8573, 0.8047], ["O", 0.2609, 0.0211, 0.9591], ["O", 0.7856, 0.3771, 0.7323], ["O", 0.5923, 0.4901, 0.4758], ["O", 0.3549, 0.0363, 0.7598], ["O", 0.2346, 0.2073, 0.4865], ["O", 0.5865, 0.6589, 0.9848], ["O", 0.2202, 0.9485, 0.5446], ["O", 0.5941, 0.0827, 0.7638], ["O", 0.2422, 0.1109, 0.6018], ["Hf", 0.3592, 0.767, 0.8543], ["O", 0.6968, 0.8164, 0.9124], ["O", 0.1359, 0.5887, 0.4549], ["O", 0.605, 0.1046, 0.874], ["O", 0.2412, 0.238, 0.9015], ["O", 0.7585, 0.6811, 0.4857], ["Hf", 0.7116, 0.7281, 0.5468], ["O", 0.0423, 0.0231, 0.4889], ["O", 0.0458, 0.177, 0.9576], ["O", 0.8985, 0.3662, 0.9728], ["O", 0.3974, 0.85, 0.9896], ["O", 0.737, 0.5451, 0.9428], ["O", 0.2676, 0.7483, 0.6549], ["O", 0.0348, 0.2206, 0.6449], ["Hf", 0.3855, 0.8615, 0.5296], ["O", 0.0604, 0.7637, 0.5035], ["Zr", 0.9606, 0.1307, 0.7681], ["Hf", 0.3442, 0.0776, 0.9068], ["Hf", 0.5277, 0.0114, 0.8208], ["O", 0.8267, 0.8626, 0.5531], ["O", 0.6047, 0.3734, 0.6392], ["O", 0.2157, 0.5115, 0.9465], ["O", 0.5538, 0.2874, 0.7155], ["O", 0.9022, 0.8598, 0.8663], ["Hf", 0.1576, 0.1253, 0.5366], ["O", 0.6694, 0.5419, 0.5522], ["O", 0.638, 0.8336, 0.6656], ["O", 0.801, 0.1386, 0.7192], ["O", 0.0867, 0.4937, 0.7571], ["Hf", 0.2238, 0.414, 0.8912], ["O", 0.1771, 0.6965, 0.8627], ["O", 0.7185, 0.3609, 0.8894], ["Hf", 0.1525, 0.6334, 0.7937], ["O", 0.285, 0.4388, 0.6121], ["O", 0.6245, 0.1289, 0.4578], ["Hf", 0.5297, 0.4717, 0.6929], ["O", 0.8733, 0.8861, 0.9881], ["Hf", 0.4395, 0.1278, 0.7101], ["Hf", 0.2026, 0.3517, 0.7301], ["O", 0.479, 0.2085, 0.9405], ["O", 0.3262, 0.3092, 0.7743], ["O", 0.0352, 0.3575, 0.8894], ["O", 0.1038, 0.9865, 0.7612], ["O", 0.3679, 0.3723, 0.9862], ["O", 0.9852, 0.7305, 0.7927], ["O", 0.7755, 0.1578, 0.6196], ["Hf", 0.873, 0.4261, 0.9128], ["O", 0.0699, 0.8404, 0.6008], ["O", 0.1779, 0.0167, 0.8771], ["O", 0.8263, 0.2008, 0.8037], ["O", 0.908, 0.5907, 0.8851], ["O", 0.4164, 0.9207, 0.8836], ["O", 0.9915, 0.0754, 0.5647], ["Hf", 0.2146, 0.9245, 0.6227], ["O", 0.9208, 0.4674, 0.4772], ["O", 0.106, 0.2857, 0.5666], ["O", 0.3839, 0.3728, 0.4548], ["O", 0.3391, 0.4795, 0.7085], ["Hf", 0.0075, 0.8346, 0.7275], ["O", 0.4154, 0.4006, 0.8731], ["Hf", 0.0006, 0.891, 0.5447], ["O", 0.7032, 0.9442, 0.8309], ["Hf", 0.2653, 0.5618, 0.6563], ["O", 0.3672, 0.6316, 0.8009], ["O", 0.3733, 0.9666, 0.6783], ["O", 0.079, 0.1628, 0.82], ["Hf", 0.4072, 0.4404, 0.8071], ["O", 0.4391, 0.7727, 0.7236], ["O", 0.8737, 0.8794, 0.4548], ["Hf", 0.0569, 0.1629, 0.8919], ["Hf", 0.7853, 0.7149, 0.6675], ["O", 0.7963, 0.6562, 0.6073], ["O", 0.9288, 0.6424, 0.7031], ["O", 0.035, 0.742, 0.9538], ["Hf", 0.6553, 0.6595, 0.8931], ["O", 0.8747, 0.9448, 0.7633], ["O", 0.8675, 0.8786, 0.6847], ["O", 0.1686, 0.7272, 0.7374], ["O", 0.0311, 0.2731, 0.7334], ["Hf", 0.7149, 0.2383, 0.67], ["Hf", 0.9447, 0.451, 0.708], ["Hf", 0.1969, 0.2779, 0.6257], ["O", 0.5397, 0.5153, 0.7593], ["Hf", 0.814, 0.81, 0.8084], ["O", 0.8174, 0.3678, 0.5609], ["Hf", 0.7527, 0.9896, 0.8947], ["Hf", 0.7559, 0.4475, 0.5025], ["O", 0.2938, 0.2311, 0.6868], ["O", 0.5995, 0.0807, 0.6785], ["O", 0.6965, 0.7948, 0.7504], ["O", 0.3815, 0.1223, 0.8399], ["O", 0.3856, 0.8669, 0.5984], ["O", 0.8575, 0.3887, 0.6498], ["O", 0.8893, 0.105, 0.89]]}, "structure_after_r2scan": {"lattice_angstrom": [[10.88, 0.0, 0.0], [0.0, 10.88, 0.0], [0.0, 0.0, 30.768]], "sites_fractional": [["Si", 0.9797, 0.9845, 0.4427], ["Si", 0.2798, 0.2693, 0.4417], ["Si", 0.0142, 0.5135, 0.4398], ["Si", 0.1647, 0.7358, 0.4698], ["Si", 0.5224, 0.0293, 0.4444], ["Si", 0.7264, 0.2419, 0.448], ["Si", 0.4935, 0.464, 0.4397], ["Si", 0.7837, 0.765, 0.442], ["Si", 0.126, 0.3684, 0.3998], ["Si", 0.3796, 0.1241, 0.3979], ["Si", 0.1288, 0.8654, 0.4034], ["Si", 0.3914, 0.6108, 0.3962], ["Si", 0.6295, 0.3635, 0.3917], ["Si", 0.8692, 0.1324, 0.4007], ["Si", 0.6273, 0.8742, 0.4035], ["Si", 0.8833, 0.6282, 0.3951], ["Si", 0.999, 0.2484, 0.3547], ["Si", 0.2497, 0.9956, 0.3565], ["Si", 0.006, 0.7545, 0.353], ["Si", 0.248, 0.4986, 0.355], ["Si", 0.4966, 0.2457, 0.3509], ["Si", 0.7492, 0.9999, 0.3558], ["Si", 0.5033, 0.7537, 0.3557], ["Si", 0.7522, 0.5021, 0.3532], ["Si", 0.125, 0.125, 0.3094], ["Si", 0.375, 0.375, 0.3094], ["Si", 0.125, 0.625, 0.3094], ["Si", 0.375, 0.875, 0.3094], ["Si", 0.625, 0.125, 0.3094], ["Si", 0.875, 0.375, 0.3094], ["Si", 0.625, 0.625, 0.3094], ["Si", 0.875, 0.875, 0.3094], ["Si", 0.0, 0.0, 0.2652], ["Si", 0.25, 0.25, 0.2652], ["Si", 0.0, 0.5, 0.2652], ["Si", 0.25, 0.75, 0.2652], ["Si", 0.5, 0.0, 0.2652], ["Si", 0.75, 0.25, 0.2652], ["Si", 0.5, 0.5, 0.2652], ["Si", 0.75, 0.75, 0.2652], ["Si", 0.125, 0.375, 0.221], ["Si", 0.375, 0.125, 0.221], ["Si", 0.125, 0.875, 0.221], ["Si", 0.375, 0.625, 0.221], ["Si", 0.625, 0.375, 0.221], ["Si", 0.875, 0.125, 0.221], ["Si", 0.625, 0.875, 0.221], ["Si", 0.875, 0.625, 0.221], ["Si", 0.0, 0.25, 0.1768], ["Si", 0.25, 0.0, 0.1768], ["Si", 0.0, 0.75, 0.1768], ["Si", 0.25, 0.5, 0.1768], ["Si", 0.5, 0.25, 0.1768], ["Si", 0.75, 0.0, 0.1768], ["Si", 0.5, 0.75, 0.1768], ["Si", 0.75, 0.5, 0.1768], ["Si", 0.125, 0.125, 0.1326], ["Si", 0.375, 0.375, 0.1326], ["Si", 0.125, 0.625, 0.1326], ["Si", 0.375, 0.875, 0.1326], ["Si", 0.625, 0.125, 0.1326], ["Si", 0.875, 0.375, 0.1326], ["Si", 0.625, 0.625, 0.1326], ["Si", 0.875, 0.875, 0.1326], ["Si", 0.9992, 0.0057, 0.0878], ["Si", 0.2472, 0.2503, 0.087], ["Si", 0.9945, 0.5031, 0.0857], ["Si", 0.244, 0.7496, 0.0896], ["Si", 0.5009, 0.0054, 0.0902], ["Si", 0.7434, 0.2581, 0.0856], ["Si", 0.4976, 0.4963, 0.0869], ["Si", 0.7501, 0.752, 0.09], ["Si", 0.1183, 0.3736, 0.0416], ["Si", 0.3779, 0.1225, 0.0439], ["Si", 0.1251, 0.876, 0.0445], ["Si", 0.3607, 0.6181, 0.0464], ["Si", 0.6178, 0.3807, 0.035], ["Si", 0.8709, 0.1321, 0.0439], ["Si", 0.628, 0.882, 0.0486], ["Si", 0.8638, 0.6326, 0.0408], ["Si", 0.9829, 0.2605, 0.9966], ["Si", 0.2914, 0.9581, 0.0047], ["Si", 0.9724, 0.7847, 0.0014], ["Si", 0.2597, 0.4798, 0.9973], ["Si", 0.4644, 0.2656, 0.9934], ["Si", 0.7634, 0.9885, 0.0019], ["Si", 0.4911, 0.755, 0.0136], ["Si", 0.6955, 0.5607, 0.9964], ["Hf", 0.7327, 0.4867, 0.6115], ["O", 0.2991, 0.7493, 0.4922], ["O", 0.4537, 0.619, 0.6516], ["Hf", 0.5589, 0.2913, 0.8825], ["O", 0.1271, 0.9296, 0.6865], ["O", 0.6779, 0.5798, 0.6825], ["O", 0.1158, 0.4527, 0.675], ["O", 0.4506, 0.9847, 0.488], ["O", 0.6889, 0.6861, 0.827], ["Zr", 0.7118, 0.9789, 0.7159], ["O", 0.2199, 0.4847, 0.8318], ["O", 0.5436, 0.7957, 0.546], ["Zr", 0.0083, 0.7433, 0.892], ["Hf", 0.2735, 0.8899, 0.73], ["Hf", 0.4532, 0.8067, 0.6545], ["Hf", 0.5421, 0.7102, 0.7726], ["O", 0.5638, 0.3308, 0.8171], ["O", 0.486, 0.8442, 0.8119], ["O", 0.4818, 0.6621, 0.8838], ["Hf", 0.6877, 0.28, 0.7706], ["Hf", 0.2136, 0.045, 0.814], ["O", 0.7049, 0.0438, 0.9579], ["Zr", 0.9271, 0.2368, 0.5947], ["O", 0.2481, 0.8613, 0.8057], ["O", 0.2551, 0.0205, 0.9591], ["O", 0.7933, 0.41, 0.7453], ["O", 0.5909, 0.489, 0.4777], ["O", 0.3459, 0.0464, 0.761], ["O", 0.2336, 0.2102, 0.4869], ["O", 0.5825, 0.6613, 0.9849], ["O", 0.2168, 0.9595, 0.545], ["O", 0.586, 0.0913, 0.764], ["O", 0.2382, 0.1221, 0.6031], ["Hf", 0.358, 0.774, 0.8564], ["O", 0.6932, 0.8216, 0.9119], ["O", 0.1342, 0.5938, 0.456], ["O", 0.5998, 0.1141, 0.875], ["O", 0.2369, 0.2442, 0.9027], ["O", 0.7537, 0.6849, 0.4866], ["Hf", 0.706, 0.7344, 0.5478], ["O", 0.0365, 0.0306, 0.489], ["O", 0.0448, 0.18, 0.9584], ["O", 0.8968, 0.3676, 0.9732], ["O", 0.394, 0.8517, 0.9897], ["O", 0.7383, 0.5515, 0.9448], ["O", 0.2642, 0.7625, 0.6569], ["O", 0.0305, 0.2293, 0.6459], ["Hf", 0.3812, 0.8704, 0.5303], ["O", 0.0584, 0.7717, 0.5037], ["Zr", 0.9562, 0.1438, 0.7697], ["Hf", 0.3398, 0.0849, 0.9088], ["Hf", 0.5234, 0.0213, 0.8218], ["O", 0.8236, 0.8672, 0.5522], ["O", 0.5992, 0.3844, 0.6395], ["O", 0.2123, 0.517, 0.9481], ["O", 0.5554, 0.3004, 0.7167], ["O", 0.8972, 0.8707, 0.8675], ["Hf", 0.1543, 0.135, 0.5374], ["O", 0.6686, 0.5486, 0.5544], ["O", 0.6318, 0.8483, 0.668], ["O", 0.7921, 0.1605, 0.719], ["O", 0.0882, 0.5094, 0.758], ["Hf", 0.2194, 0.4204, 0.8928], ["O", 0.1732, 0.706, 0.8646], ["O", 0.7143, 0.3718, 0.8903], ["Hf", 0.1511, 0.65, 0.7951], ["O", 0.2853, 0.4485, 0.6139], ["O", 0.624, 0.1326, 0.4594], ["Hf", 0.5237, 0.4829, 0.694], ["O", 0.8713, 0.8894, 0.9871], ["Hf", 0.4336, 0.1391, 0.7126], ["Hf", 0.1992, 0.3656, 0.7312], ["O", 0.4755, 0.2134, 0.9417], ["O", 0.3259, 0.3226, 0.7746], ["O", 0.0312, 0.3651, 0.8902], ["O", 0.0971, 0.9958, 0.762], ["O", 0.3659, 0.3771, 0.9862], ["O", 0.9822, 0.7442, 0.7942], ["O", 0.7699, 0.1644, 0.6174], ["Hf", 0.8695, 0.4334, 0.9144], ["O", 0.0674, 0.8502, 0.6004], ["O", 0.1712, 0.0239, 0.8785], ["O", 0.8175, 0.205, 0.8043], ["O", 0.8977, 0.6007, 0.8853], ["O", 0.4127, 0.9276, 0.8849], ["O", 0.9877, 0.0845, 0.5649], ["Hf", 0.2098, 0.9357, 0.6233], ["O", 0.921, 0.4703, 0.4787], ["O", 0.1022, 0.2961, 0.5678], ["O", 0.3842, 0.3718, 0.4551], ["O", 0.3348, 0.4925, 0.7089], ["Hf", 0.0028, 0.8492, 0.7279], ["O", 0.4097, 0.4057, 0.8751], ["Hf", 0.9964, 0.9, 0.5441], ["O", 0.697, 0.9533, 0.8317], ["Hf", 0.2608, 0.5738, 0.6567], ["O", 0.3637, 0.6421, 0.8015], ["O", 0.3697, 0.9796, 0.6797], ["O", 0.0738, 0.1699, 0.821], ["Hf", 0.403, 0.4511, 0.8096], ["O", 0.4353, 0.7838, 0.7248], ["O", 0.8716, 0.8828, 0.4555], ["Hf", 0.0521, 0.1703, 0.8934], ["Hf", 0.7776, 0.7286, 0.6706], ["O", 0.788, 0.6698, 0.6102], ["O", 0.9233, 0.6571, 0.7046], ["O", 0.0304, 0.7423, 0.9546], ["Hf", 0.6595, 0.6634, 0.8932], ["O", 0.8675, 0.9593, 0.7642], ["O", 0.8613, 0.8941, 0.6859], ["O", 0.1625, 0.74, 0.7378], ["O", 0.0275, 0.2873, 0.7358], ["Hf", 0.7023, 0.241, 0.6668], ["Hf", 0.9398, 0.4649, 0.712], ["Hf", 0.1925, 0.2893, 0.6269], ["O", 0.5349, 0.5265, 0.76], ["Hf", 0.8109, 0.8224, 0.8094], ["O", 0.8208, 0.3814, 0.5644], ["Hf", 0.7475, 0.9984, 0.8959], ["Hf", 0.7564, 0.4541, 0.5045], ["O", 0.2909, 0.2429, 0.6882], ["O", 0.5904, 0.0909, 0.6785], ["O", 0.6928, 0.806, 0.7504], ["O", 0.3737, 0.126, 0.841], ["O", 0.3802, 0.8785, 0.5993], ["O", 0.8472, 0.3949, 0.6554], ["O", 0.8828, 0.1155, 0.8913]]}, "definitions": "The barrier for holes is the channel's valence edge less the insulator's, and that for electrons is the insulator's conduction edge less the channel's. By our own rule, the glass's valence edge passes over one filled level for every 20 anions, which in oxides usually puts it 0.2 to 0.7 eV under the highest, and with nitrogen can put it further. Its conduction edge passes over up to as many empty levels that are spread over fewer than ten atoms.", "run_times": ["r²SCAN and HSE06 on the channel's crystal in our DFT code (8 atoms): 26 s on 16 vCPUs (Intel Xeon).", "melt, quench and vibrations of the glass with PET-MAD, 6 runs (99 atoms): 1,699 to 2,197 s each on 4 vCPUs (AMD EPYC).", "r²SCAN relaxation of the glass in our DFT code, 6 runs (99 atoms): 256 to 1,039 s each on 16 vCPUs (AMD EPYC, Intel Xeon).", "levels of the glass in our DFT code, once with HSE06 and twice with dielectric-dependent PBE0, 6 runs (99 atoms): 452 to 1,726 s each on 16 vCPUs (AMD EPYC, Intel Xeon).", "melt and quench of the insulator on the channel with PET-MAD, 10 runs (215 atoms): 509 to 4,588 s each on 16 vCPUs (AMD EPYC, Intel Xeon).", "r²SCAN relaxation of the stack in our DFT code, 10 runs (215 atoms): 148 to 418 s each on 16 vCPUs (AMD EPYC, Intel Xeon)."]}